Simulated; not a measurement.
{"step": "MoO(OH)* → MoO2* + H*", "face": "Mo(111)", "about": "Part of a network of reactions for the thermal atomic layer deposition of Mo on itself. The slab was cut from the crystal at rev-vdW-DF2's lattice (a = 3.149 Å), and is 9.7 Å thick, with its lowest 50% of atoms held. In rev-vdW-DF2 its surface energy is 8% above that of the lowest face that was tried, (110). In rev-vdW-DF2's tests of this slab with Cl, CO and an adatom, a finer k-mesh than the energies' moved an energy of adsorption by up to 0.03 eV (1.5%), a wider cell (where the site was the same) by 0.010 eV (0.6%), and more held layers by 0.06 eV (3.7%), where the percentages are of those energies' mean size.", "method": "Plane-wave PAW DFT in our DFT code. rev-vdW-DF2 made the structures and vibrations, from starts that learned potentials proposed, and r²SCAN+rVV10, optB88-vdW and RPBE are single points on those structures. optB88-vdW is close kin to rev-vdW-DF2, so their agreement shows little, and RPBE has no dispersion, so it binds large fragments too weakly. A star marks what is adsorbed. Each fragment is alone in its cell on a clean face, where a film that grows is crowded and rough. Energies are electronic, with no zero-point energy unless they say so. The slab is Mo84, with its lowest 42 atoms held, in a cell of 1.20 nm² by 25 Å, with a dipole correction. Its k-mesh is 2×2 shifted for structures and 3×3 shifted for energies, which are extrapolated from a Gaussian smearing of 0.2 eV. Each energy had a search for lower electronic states. rev-vdW-DF2's also tested for a magnet, and the other methods have spin only where it found one. Wavenumbers are with the slab held still, so by the reduced mass the stretch of a bond to one of its atoms is too low, by up to about half where that atom is much the lighter. Reactants and products are each at their lowest found, and apart, from runs that aren't among those timed here. Atoms count as bonded within 1.22 times the sum of their covalent radii plus 0.1 Å, and hollows of different stacking aren't told apart.", "search": "The learned potential PET-MAD began 18 scans and 40 guesses with the bonds half made, and refined the lowest, which it also tried at 24 other places. Another learned potential climbed from 32 copies of the lowest tops. DFT tried 3 of the lowest paths, and a lower one may exist. Moves between sites and conformers are taken to be faster than the step. One calculator jumped between all these structures, which is the likely cause of any warning on its trajectory's energy.", "known_errors": ["Against 15 barriers of small molecules on Ru, Rh, Ir and NiAl, derived from measurements (three are those of functionals that match molecular beams, one of them RPBE), the mean absolute error was 0.41 eV (46% of the mean size) in rev-vdW-DF2, 0.50 (55%) in r²SCAN+rVV10, 0.35 (39%) in optB88-vdW and 0.16 (18%) in RPBE. On average rev-vdW-DF2 put the 7 from the gas 0.56 eV (77%) too low, the 5 splittings on the surface 0.29 eV (31%) too low and the 3 recombinations 0.28 eV (22%) too high. In rev-vdW-DF2, 29 differences between them of over 0.2 eV (0.87 on average) were 58% off, and 86% had the right sign. So rev-vdW-DF2 missed our pass mark (0.2 eV and 25%, with differences under 50% off and 85% right in sign). RPBE met it. Trends between faces are barely tested. No measured case had a halogen, a precursor or a large ligand, or was on Mo or a silicide.", "In all 26 whole reactions that were checked against tabulated enthalpies (of metal halides, carbonyls and RuO₄), all four methods put the way from the gaseous precursor to the film too far uphill, by a mean 1.6 to 1.9 eV a molecule (47% to 57% of the mean size). Their spread doesn't show this error, and how it's shared among the steps is unknown.", "A random 162 steps were searched again on PET-MAD alone, about three times as hard and from another seed. In rev-vdW-DF2 its top was over 0.1 eV lower (about 14% of a typical barrier) in 24, and that much higher in 11. Only 10 of the lower ones were converged saddles that lead to the products, and those were at most 0.5 eV lower.", "As a test of the program alone, VASP made r²SCAN+rVV10 single points on the same structures for 1099 steps of smaller fragments without spin. Its barriers differed from our DFT code's by a mean 0.004 eV (0.6% of their mean size), and by at most 0.03."], "outcome": "The top is a saddle that was converged on DFT's forces, with a negative curvature along its mode. DFT relaxations from its two sides gave the structures before and after it. Those could stop at 0.05 eV/Å, so either may be a shelf and no true minimum.", "top_above_the_reactants_eV": {"rev-vdW-DF2": 0.73, "r²SCAN+rVV10": 0.85, "optB88-vdW": 0.77, "RPBE": 0.76, "range": "0.12 eV, 15% of their mean size (0.12 eV without RPBE)"}, "reaction_energy_eV": {"rev-vdW-DF2": -0.71, "r²SCAN+rVV10": -0.76, "optB88-vdW": -0.73, "RPBE": -0.58, "range": "0.18 eV, 26% of their mean size (0.05 eV without RPBE)", "signs": "agree"}, "rates": {"about": "By transition-state theory, at kT/h over the highest in free energy of the top and the two sides, with no tunnelling, diffusion or count of equivalent paths. Where two fragments meet, a constant is per site, and is to be multiplied by both coverages. The adsorbate's atoms vibrate harmonically on a rigid slab, with imaginary modes and those under 50 cm⁻¹ raised to that, which understates the entropy of what is loosely bound.", "°C": [200, 300, 400], "forward": {"rev-vdW-DF2_zero_point_change_to_the_top_eV": -0.17, "rev-vdW-DF2_prefactor_over_the_top_at_300_°C_per_s": "6.9e+12", "log10_rate_constant_per_s": {"rev-vdW-DF2": [6.8, 7.9, 8.7], "r²SCAN+rVV10": [5.6, 6.9, 7.8], "optB88-vdW": [6.4, 7.6, 8.4], "RPBE": [6.5, 7.7, 8.5], "range": [1.2, 1.0, 0.9], "range_without_RPBE": [1.2, 1.0, 0.9]}}, "backward": {"rev-vdW-DF2_zero_point_change_to_the_top_eV": -0.04, "rev-vdW-DF2_prefactor_over_the_top_at_300_°C_per_s": "1.2e+13", "log10_rate_constant_per_s": {"rev-vdW-DF2": [-1.8, 0.8, 2.7], "r²SCAN+rVV10": [-3.7, -0.7, 1.4], "optB88-vdW": [-2.4, 0.4, 2.3], "RPBE": [-0.7, 1.8, 3.5], "range": [3.0, 2.5, 2.1], "range_without_RPBE": [1.9, 1.5, 1.3]}}}, "in_rev-vdW-DF2": {"apart": {"MoO(OH)*": "Mo to 7 Mo; O to 1 Mo; O to 2 Mo", "MoO2*": "Mo to 7 Mo; O to 2 Mo (×2)", "H*": "H to 2 Mo"}, "along_the_path": {"before": {"eV_against_the_top_on_the_structures_mesh": -0.54, "parting_O2–H3_Å": 0.97, "bonded": "Mo to 7 Mo; O to 1 Mo (×2)"}, "top": {"eV_against_the_top_on_the_structures_mesh": 0.0, "parting_O2–H3_Å": 1.26, "bonded": "Mo to 7 Mo; O to 2 Mo; H to 1 Mo; O to 1 Mo"}, "after": {"eV_against_the_top_on_the_structures_mesh": -1.25, "parting_O2–H3_Å": 2.48, "bonded": "Mo to 7 Mo; O to 2 Mo; H to 2 Mo; O to 1 Mo"}}, "at_the_top": {"bonds_to_the_slab_Å": {"Mo1–Mo(s)": [2.54, 2.74, 2.79, 2.82, 3.06, 3.13, 3.14], "O2–Mo(s)": [2.1, 2.35], "H3–Mo(s)": [1.96], "O4–Mo(s)": [1.97]}, "own_bonds_Å": {"Mo1–O2": 2.03, "O2–H3": 1.26, "Mo1–O4": 1.88}, "bader_charge_e": -1.17, "bader_charges_e": {"Mo1": 0.77, "O2": -1.06, "H3": 0.14, "O4": -1.02}, "work_function_eV": {"clean": 4.27, "with_it": 4.52}, "d_band_centre_of_the_bonded_atoms_when_clean_eV": -0.17, "largest_move_of_a_slab_atom_Å": 0.15, "wavenumbers_cm-1": "1431i 105 134 173 188 266 349 397 518 634 658 1295", "structure_Å": "Mo1 0.00 0.00 1.02; O2 -1.61 1.17 1.42; H3 -2.84 0.98 1.24; O4 1.61 -0.55 1.82; Mo(s) 0.11 0.01 -1.52; Mo(s) 0.93 -2.46 -0.70; Mo(s) 1.77 1.95 -0.69; Mo(s) -2.53 0.49 -0.63; Mo(s) 2.63 -0.53 0.14; Mo(s) -1.59 -2.01 0.06; Mo(s) -0.74 2.51 0.06"}}, "run_times": ["a search for a fragment's poses with the learned potential PET-MAD (88 atoms): 781 s on 16 vCPUs (Intel Xeon).", "a search for a step's saddles with the learned potential PET-MAD (88 atoms): 1,067 s on 16 vCPUs (Intel Xeon).", "rev-vdW-DF2 search for a saddle and its ends in our DFT code, with the learned potential PET-MAD choosing the steps (88 atoms): 1,072 s on 16 vCPUs (AMD EPYC).", "rev-vdW-DF2 relaxation of a slab in our DFT code (84 atoms): 71 s on 16 vCPUs (Intel Xeon).", "rev-vdW-DF2 single point on a slab in our DFT code, with a search for lower electronic states, 3 runs (84 to 88 atoms): 55 to 929 s each on 16 vCPUs (AMD EPYC, Intel Xeon).", "r²SCAN+rVV10 single point on a slab in our DFT code, with a search for lower electronic states, 2 runs (84 to 88 atoms): 183 to 298 s each on 16 vCPUs (AMD EPYC, Intel Xeon).", "optB88-vdW single point on a slab in our DFT code, with a search for lower electronic states, 2 runs (84 to 88 atoms): 81 s each on 16 vCPUs (AMD EPYC, Intel Xeon).", "RPBE single point on a slab in our DFT code, with a search for lower electronic states, 2 runs (84 to 88 atoms): 168 to 236 s each on 16 vCPUs (Intel Xeon).", "searches for saddles and their ends with a learned potential, and not DFT (88 atoms): 20 s on one shared H100.", "rev-vdW-DF2 force constants of an adsorbate by finite differences in our DFT code (88 atoms): 760 s on 16 vCPUs (Intel Xeon)."]}